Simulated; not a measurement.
{"formula": "MgZnSeS", "space_group": "P3m1", "property": "relaxed structure and formation energy", "method": {"name": "r²SCAN", "program": "dft", "known_error": "On compounds other than oxides and halides in our tests, it missed measured formation enthalpies by 0.06 eV per atom and volumes by 1.6% on average. Its competing phases and elements may have used any of our builds. Put on one zero, their energies agreed within 0.13 meV per atom in nine of ten, but about one magnetic run in fifty ended in another state."}, "notes": ["A learned potential took the relaxation's first steps, and DFT finished it. No distortion of lower symmetry was looked for, except any that an order of spins or orbitals brings, so the crystal may be unstable against one.", "The hull is built from a list of measured and predicted phases of these elements, in the same method. Most of those were relaxed by a learned potential and then loosely by DFT, which in a few left the potential's cell as it was.", "Our list of phases has no other structure of this formula, so none was compared.", "The gap in r²SCAN is typically 20 to 30% too narrow, by our tests."], "values": {"formation_energy_eV_per_atom": -1.239, "energy_above_hull_meV_per_atom": 24, "cohesive_energy_eV_per_atom": 3.41, "band_gap_eV": 2.58, "gap_is_direct": true, "least_direct_gap_eV": 2.58, "density_g_per_cm3": 3.66, "volume_Å3_per_atom": 22.8, "magnetic_order": "none", "dimensions_of_bonding": 3, "is_polar": true, "nearest_neighbours_Å": {"Zn–S": 2.34, "Mg–S": 2.44, "Zn–Se": 2.46}, "neighbours": {"Mg": "3 S at 2.44 Å and 1 Se at 2.59 Å [MgS₃Se tetrahedron]", "Zn": "1 S at 2.34 Å and 3 Se at 2.46 Å [ZnSSe₃ tetrahedron]", "Se": "3 Zn at 2.46 Å and 1 Mg at 2.59 Å", "S": "1 Zn at 2.34 Å and 3 Mg at 2.44 Å"}, "shortest_distances_of_other_pairs_Å": {"Mg–Zn": 3.87}, "lowest_mixture_of_other_formulas": [{"formula": "MgS", "space_group": "Fm-3m", "share_of_atoms": 0.5, "formation_energy_eV_per_atom": -1.677, "structure_is_from": "the Materials Project"}, {"formula": "ZnSe", "space_group": "F-43m", "share_of_atoms": 0.5, "formation_energy_eV_per_atom": -0.851, "structure_is_from": "the Materials Project"}], "energy_above_that_mixture_meV_per_atom": 24}, "structure": {"cell": {"a": 4.017, "c": 6.525}, "sites": [["Mg", "1a", 0, 0, 0], ["Zn", "1b", "1/3", "2/3", 0.4746], ["Se", "1a", 0, 0, 0.6025], ["S", "1b", "1/3", "2/3", 0.116]], "relaxed_in": "r²SCAN", "before_relaxation": {"source": "a calculated one, made by putting other elements into a structure from the Materials Project or the Crystallography Open Database and relaxing it with the learned potential PET-OMat", "space_group": "P3m1", "cell": {"a": 4.051, "c": 6.592}, "sites": [["Mg", "1a", 0, 0, 0], ["Zn", "1b", "1/3", "2/3", 0.474], ["Se", "1a", 0, 0, 0.6031], ["S", "1b", "1/3", "2/3", 0.1151]]}}, "notes_on_the_results": {"notes": ["Through its 1 Se and 3 S, Mg shares corners with 6 Mg (Mg–S–Mg 111°) and 6 Zn. Through its 3 Se and 1 S, Zn shares corners with 6 Mg and 6 Zn (Zn–Se–Zn 109°).", "The formation energy is relative to hcp Mg, hcp Zn, trigonal Se and orthorhombic S₈.", "No moments survive from a start with parallel spins.", "The band gap is direct, at Γ."]}, "run_times": {"relaxation_and_ground_state": ["The learned potential PET-MAD, first guess at the structure, which DFT may not use (4 atoms): 12 s on 4 vCPUs (AMD EPYC).", "r²SCAN single point, 2 runs (4 atoms): 7 s (450 k-points) and 9 s (144 k-points, spin-polarised) on 4 vCPUs (AMD EPYC).", "r²SCAN relaxation (4 atoms, 144 k-points, 4 steps): 7 s on 4 vCPUs (AMD EPYC).", "r²SCAN single point with band energies, 2 runs (4 atoms, 144 k-points): 6 s (bands at 4 k-points) and 9 s (bands at 103 k-points) on 4 vCPUs.", "Together these used 3.3 vCPU-minutes."]}}